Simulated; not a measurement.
{"formula": "Au5Sn2Ge2", "space_group": "C2/m", "property": "relaxed structure and formation energy", "method": {"name": "r²SCAN", "program": "dft", "known_error": "On alloys and other crystals with few anions or none in our tests, it missed measured formation enthalpies by 0.05 eV per atom and volumes by 1.5% on average. Its competing phases and elements may have used any of our builds. Put on one zero, their energies agreed within 0.13 meV per atom in nine of ten, but about one magnetic run in fifty ended in another state."}, "notes": ["DFT took every step of the relaxation. No distortion of lower symmetry was looked for, except any that an order of spins or orbitals brings, so the crystal may be unstable against one.", "The values with spin–orbit coupling rest on a further run, with no atom moved. All the others leave it out.", "The hull is built from a list of measured and predicted phases of these elements, in the same method. Most of those were relaxed by a learned potential and then loosely by DFT, which in a few left the potential's cell as it was.", "In our tests the cohesive energies of 22 transition metals missed by 0.4 eV per atom on average, and a compound carries its elements' errors in proportion.", "The states at the Fermi level are averaged over about 0.1 eV.", "A label such as Au1 counts that element's sites, in the structure's order.", "The formation energy is relative to fcc Au, grey Sn and diamond Ge.", "Our list of phases has no other structure of this formula, so none was compared.", "r²SCAN puts grey tin, the reference for Sn, about 0.1 eV per atom too far below white tin, the metal (against the real difference in Mehl et al., arXiv:2010.07168). So a metal's formation energy can be about 0.1 eV too high for each Sn atom, as our fit to measured intermetallics also finds, with a wide scatter. That changes its energy above the hull only where elemental Sn is a competing phase."], "caution": "Some of these results are doubtful; see the notes after them.", "values": {"formation_energy_eV_per_atom": 0.028, "energy_above_hull_meV_per_atom": 86, "cohesive_energy_eV_per_atom": 3.46, "band_gap_eV": 0.0, "states_at_fermi_level_per_eV_per_atom": 0.32, "unenhanced_sommerfeld_coefficient_mJ_per_K2_per_mol_of_atoms": 0.75, "density_g_per_cm3": 11.54, "volume_Å3_per_atom": 21.86, "magnetic_order": "none", "formation_energy_with_spin_orbit_eV_per_atom": 0.023, "band_gap_with_spin_orbit_eV": 0.0, "states_at_fermi_level_with_spin_orbit_per_eV_per_atom": 0.32, "dimensions_of_bonding": 3, "is_polar": false, "nearest_neighbours_Å": {"Au–Ge": 2.61, "Au–Sn": 2.81}, "neighbours": {"Au1": "2 Ge at 2.72 Å, 4 Au at 2.86 Å and 4 Sn at 3.19 Å", "Au2": "2 Ge at 2.61 and 2.74 Å, 3 Sn (2 at 2.81 and 1 at 2.86 Å) and 2 Au at 2.88 and 2.97 Å", "Au3": "3 Ge (2 at 2.61 and 1 at 2.63 Å), 3 Au (2 at 2.86 and 1 at 2.97 Å) and 2 Sn at 2.90 Å", "Sn": "7 Au at 2.81 to 3.19 Å and 2 Sn at 3.36 Å", "Ge": "6 Au at 2.61 to 2.74 Å"}, "shortest_distances_of_other_pairs_Å": {"Sn–Ge": 3.47, "Ge–Ge": 3.48}, "lowest_mixture_of_other_formulas": [{"formula": "AuSn", "space_group": "P6_3/mmc", "share_of_atoms": 0.444, "formation_energy_eV_per_atom": -0.13, "structure_is_from": "the Materials Project"}, {"formula": "Au", "share_of_atoms": 0.333}, {"formula": "Ge", "share_of_atoms": 0.222}], "energy_above_that_mixture_meV_per_atom": 86}, "structure": {"cell": {"a": 13.233, "b": 4.452, "c": 8.568, "beta": 128.79}, "sites": [["Au", "2a", 0, 0, 0], ["Au", "4i", 0.1204, 0, 0.702], ["Au", "4i", 0.3593, 0, 0.7403], ["Sn", "4i", 0.3697, 0, 0.0887], ["Ge", "4i", 0.1215, 0, 0.3988]], "relaxed_in": "r²SCAN", "before_relaxation": {"source": "a calculated one from the Alexandria database", "space_group": "C2/m", "cell": {"a": 13.33, "b": 4.513, "c": 8.758, "beta": 129.25}, "sites": [["Au", "2a", 0, 0, 0], ["Au", "4i", 0.1207, 0, 0.7007], ["Au", "4i", 0.3579, 0, 0.7408], ["Sn", "4i", 0.3709, 0, 0.0915], ["Ge", "4i", 0.1195, 0, 0.3955]]}}, "notes_on_the_results": {"notes": ["Started from a learned potential's guess instead, DFT relaxes the crystal into another form, which isn't clearly lower.", "No lower state came from starting with parallel spins."]}, "run_times": {"relaxation_and_ground_state": ["The learned potential PET-MAD, first guess at the structure, which DFT may not use (9 atoms): 14 s on 4 vCPUs (AMD EPYC).", "r²SCAN single point, 8 runs (9 atoms): from 14 s (160 k-points, light settings) to 30 s (160 k-points, spin-polarised, light settings) on 4 vCPUs (AMD EPYC), summing to 2.8 min.", "r²SCAN single point, 2 runs (9 atoms, 480 k-points): 11 to 12 s each on 16 vCPUs (AMD EPYC).", "r²SCAN relaxation, 3 runs (9 atoms): from 16 s (225 k-points, 6 steps) to 26 s (240 k-points, 8 steps) on 16 vCPUs (AMD EPYC), summing to 63 s.", "r²SCAN relaxation (9 atoms, 72 k-points, 4 steps): 20 s on 4 vCPUs (AMD EPYC).", "r²SCAN single point with band energies (9 atoms, 240 k-points, bands at 315 k-points): 22 s on 16 vCPUs (AMD EPYC).", "r²SCAN single point with density of states (9 atoms, 108 k-points, 864-point k-mesh for the density of states): 8 s on 16 vCPUs (AMD EPYC).", "r²SCAN+SOC single point with density of states (9 atoms, 108 k-points, 864-point k-mesh for the density of states): 43 s on 16 vCPUs (AMD EPYC).", "Together these used 56 vCPU-minutes."]}}